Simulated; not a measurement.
{"formula": "C8H24Cl2CuN4O8", "space_group": "P-1", "property": "relaxed structure and formation energy", "method": {"name": "r²SCAN+rVV10", "program": "dft", "known_error": "On molecular and organic crystals with hydrogen in our tests, none with a Hubbard U, it put 14 formation energies 0.1 eV per atom below their measured enthalpies, and made volumes 5% too small, on average. Its competing phases and elements may have used any of our builds. Put on one zero, their energies agreed within 0.13 meV per atom in nine of ten, but about one magnetic run in fifty ended in another state."}, "notes": ["The hull is built from a list of measured and predicted phases of these elements, in the same method. Most of those were relaxed by a learned potential and then loosely by DFT, which in a few left the potential's cell as it was.", "In our tests the cohesive energies of 22 transition metals missed by 0.4 eV per atom on average, and a compound carries its elements' errors in proportion.", "The formation energy leaves out zero-point energy, which matters with so much hydrogen, and in our tests those of compounds rich in N–H bonds lay 0.06 to 0.19 eV per atom below their measured enthalpies.", "The cohesive energy is relative to free atoms, and not to free molecules.", "An organic compound can lie far above the hull and still keep, since its bonds change only over high barriers.", "The groups are judged by their atoms' distances, and leave out bonds to metals.", "A label such as N1 counts that element's sites, in the structure's order.", "The formation energy is relative to N₂ molecules, H₂ molecules, fcc Cu, graphite, O₂ molecules and Cl₂ molecules.", "Our list of phases has no other structure of this formula, so none was compared.", "Without a U, the gap in r²SCAN+rVV10 of a compound with moments on an open d shell can be several times too narrow.", "r²SCAN+rVV10 can choose the wrong magnetic order, or give one to a crystal that really has none."], "caution": "Some of these results are doubtful; see the notes after them.", "values": {"formation_energy_eV_per_atom": -0.217, "energy_above_hull_meV_per_atom": 528, "cohesive_energy_eV_per_atom": 3.76, "band_gap_eV": 1.62, "gap_is_direct": false, "least_direct_gap_eV": 2.56, "density_g_per_cm3": 1.84, "volume_Å3_per_atom": 8.45, "magnetic_order": "ferromagnetic", "kind_of_order_is_decided_in_this_method": false, "net_moment_μB_per_formula_unit": 1.0, "covalent_groups_of_non_metals_per_formula_unit": {"C4H12N2": 2, "ClO4": 2}, "dimensions_of_bonding": 0, "is_polar": false, "nearest_neighbours_Å": {"N–H": 1.02, "H–C": 1.09, "O–Cl": 1.44, "N–C": 1.48, "N–Cu": 1.97}, "neighbours": {"N1": "3 C at 1.48 Å and 1 Cu at 2.10 Å", "N2": "2 H at 1.02 Å (107° apart), 1 C at 1.48 Å and 1 Cu at 1.97 Å (C–N–Cu 110°)", "H1, H2, H3, H4, H5, H7, H8, H10, H11 and H12": "1 C at 1.09 to 1.10 Å", "H6 and H9": "1 N at 1.02 Å, facing 1 O at 2.06 to 2.22 Å (N–H···O 134 to 144°)", "Cu": "4 N (2 at 1.97 and 2 at 2.10 Å) and 2 O at 2.61 Å [CuN₄O₂ octahedron, uneven bonds, angles 85 to 95°]", "C1 and C2": "2 H at 1.09 to 1.10 Å (108 to 109° apart), 1 N at 1.48 Å and 1 C at 1.51 Å (N–C–C 109 to 111°)", "C3 and C4": "3 H at 1.09 to 1.10 Å and 1 N at 1.48 Å", "O1": "1 Cl at 1.45 Å and 1 Cu at 2.61 Å (Cl–O–Cu 134°)", "O2, O3 and O4": "1 Cl at 1.44 to 1.46 Å", "Cl": "4 O (1 at 1.44, 2 at 1.45 and 1 at 1.46 Å)"}, "shortest_distances_of_other_pairs_Å": {"Cu–C": 2.83}, "lowest_mixture_of_other_formulas": [{"formula": "(NH4)4(CO3)(HCO3)2·H2O", "space_group": "Fmm2", "share_of_atoms": 0.394, "formation_energy_eV_per_atom": -0.915, "structure_is_from": "the Materials Project"}, {"formula": "NH4Cl", "space_group": "P-43m", "share_of_atoms": 0.255, "formation_energy_eV_per_atom": -0.706, "structure_is_from": "the Materials Project"}, {"formula": "H2O", "space_group": "R-3", "share_of_atoms": 0.192, "formation_energy_eV_per_atom": -1.067, "structure_is_from": "the Materials Project"}, {"formula": "C", "share_of_atoms": 0.138}, {"formula": "Cu", "share_of_atoms": 0.021}], "energy_above_that_mixture_meV_per_atom": 528}, "measured": ["Measured at 297 K: a = 7.797 Å, b = 7.978 Å, c = 8.508 Å, α = 117.27°, β = 96.94° and γ = 104.91° (Akitsu and Einaga, Acta Crystallographica E, 2004; COD 2203209). The relaxed volume is 9.1% smaller. In the measured cell, the relaxed fractional coordinates put the farthest atom 0.37 Å from its measured place. One Cl atom's 4 nearest O in the measured crystal lie at a mean of 1.42 Å, and in the relaxed one the same atoms lie at a mean of 1.45 Å. Either the calculation or the measurement may be at fault, since published coordinates are often much less sure than the cell.", "Measured: volume 9.29 Å³/atom (297 K, diffraction)."], "structure": {"cell": {"a": 7.574, "b": 7.824, "c": 8.061, "alpha": 117.41, "beta": 95.97, "gamma": 104.49}, "sites": [["N", "2i", 0.1455, 0.2204, 0.2882], ["N", "2i", 0.2089, 0.0811, 0.8953], ["H", "2i", 0.0505, 0.3211, 0.5448], ["H", "2i", 0.0778, 0.672, 0.6487], ["H", "2i", 0.0893, 0.0606, 0.6404], ["H", "2i", 0.1648, 0.4768, 0.2561], ["H", "2i", 0.2004, -0.0084, 0.3349], ["H", "2i", 0.2555, 0.2337, 0.9424], ["H", "2i", 0.271, 0.9546, 0.6209], ["H", "2i", 0.3082, 0.532, 0.4774], ["H", "2i", 0.3205, 0.048, 0.9396], ["H", "2i", 0.3358, 0.2483, 0.5188], ["H", "2i", 0.3744, 0.4132, 0.2585], ["H", "2i", 0.3871, 0.1348, 0.2888], ["Cu", "1a", 0, 0, 0], ["C", "2i", 0.0083, 0.761, 0.6122], ["C", "2i", 0.1499, 0.9694, 0.6822], ["C", "2i", 0.2542, 0.4232, 0.3215], ["C", "2i", 0.2746, 0.1441, 0.3631], ["O", "2i", 0.1139, 0.7109, 0.997], ["O", "2i", 0.2467, 0.4481, 0.8641], ["O", "2i", 0.3856, 0.764, 0.8816], ["O", "2i", 0.4071, 0.7456, 0.1684], ["Cl", "2i", 0.2886, 0.6668, 0.9795]], "relaxed_in": "r²SCAN+rVV10", "before_relaxation": {"source": "a measured one from the Crystallography Open Database", "space_group": "P-1", "cell": {"a": 7.797, "b": 7.978, "c": 8.508, "alpha": 117.27, "beta": 96.94, "gamma": 104.91}, "sites": [["N", "2i", 0.1399, 0.214, 0.2773], ["N", "2i", 0.1993, 0.0979, 0.9045], ["H", "2i", 0.0404, 0.2872, 0.4993], ["H", "2i", 0.0767, 0.7025, 0.6548], ["H", "2i", 0.0838, 0.0558, 0.6585], ["H", "2i", 0.1556, 0.4663, 0.2693], ["H", "2i", 0.213, 0.0156, 0.3297], ["H", "2i", 0.2257, 0.2384, 0.9501], ["H", "2i", 0.2493, 0.9815, 0.6569], ["H", "2i", 0.2904, 0.5099, 0.4446], ["H", "2i", 0.3075, 0.0793, 0.947], ["H", "2i", 0.3221, 0.2378, 0.4834], ["H", "2i", 0.3361, 0.419, 0.2571], ["H", "2i", 0.3727, 0.1486, 0.2984], ["Cu", "1a", 0, 0, 0], ["C", "2i", 0.0107, 0.7775, 0.6305], ["C", "2i", 0.1424, 0.9867, 0.7006], ["C", "2i", 0.2401, 0.4195, 0.3159], ["C", "2i", 0.274, 0.1496, 0.3542], ["O", "2i", 0.1324, 0.7302, 0.9962], ["O", "2i", 0.2124, 0.4511, 0.846], ["O", "2i", 0.3878, 0.7587, 0.8853], ["O", "2i", 0.3993, 0.7102, 0.1339], ["Cl", "2i", 0.2842, 0.6609, 0.9654]]}}, "notes_on_the_results": {"notes": ["DFT reaches this structure both by itself and after a learned potential has taken the relaxation's first steps. No distortion of lower symmetry was looked for, except any that an order of spins or orbitals brings, so the crystal may be unstable against one.", "Another state ties with parallel spins, which are shown by convention.", "Its volume ends 9% smaller than in the measured structure from which it began. The calculation leaves out thermal and zero-point expansion.", "Through its 4 N and 2 O, Cu shares corners with 2 Cl. Through its 4 O, Cl shares a corner with 1 Cu. That count leaves out C.", "The strongest bonds, judged by their lengths, form separate CuC₈N₄H₂₄ and ClO₄ groups, and the shortest contact between those is H–O at 2.06 Å. Between atoms other than H it is Cu–O at 2.61 Å.", "The magnetic order is undecided, since the lowest states are too close to rank with confidence. The spins lie 7.6 Å or more apart and hardly couple, so they would be paramagnetic at all but the lowest temperatures.", "The band gap runs from the top of the valence bands at the zone-boundary point k = (0.5, 0, 0) in the majority spin to the bottom of the conduction bands at the zone-boundary point k = (0.5, −0.5, 0) in the other. The least direct gap within one spin lies at the zone-boundary point k = (0.5, 0, −0.5). Here k is in the reciprocal axes of the conventional cell."]}, "run_times": {"relaxation_and_ground_state": ["The learned potential PET-MAD, first guess at the structure, which DFT may not use (47 atoms): 36 s on 4 vCPUs (AMD EPYC).", "r²SCAN+rVV10 single point, 15 runs: from 7 s (47 atoms, 3×3×3 k-mesh, light settings) to 18 s (94 atoms, 12 k-points, spin-polarised, light settings) on 16 vCPUs (AMD EPYC), summing to 3.0 min.", "r²SCAN+rVV10 relaxation, 5 runs (spin-polarised): from 37 s (47 atoms, 18 k-points, 10 steps) to 56 s (94 atoms, 50 k-points, 2 steps) on 16 vCPUs (AMD EPYC), summing to 3.6 min.", "r²SCAN+rVV10 single point with band energies, 2 runs (47 atoms, 100 k-points, spin-polarised): 35 s (bands at 52 k-points) and 73 s (bands at 127 k-points) on 16 vCPUs (AMD EPYC).", "Together these used 2.3 vCPU-hours."]}}